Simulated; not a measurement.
{"material": "amorphous SiO₂/largely crystalline HfO₂ with an oxide layer of 50% Be and 50% P, at 3.6×10¹⁴ cations/cm²", "family": "thinner and thicker dipole layers between amorphous silica and largely crystalline hafnia", "design": {"dopant": "P", "codopant": "Be", "share": 50, "cations": 4}, "added_cations_1e14_per_cm2": {"Be": 1.81, "P": 1.81}, "method": "Learned potentials made this structure. NEP89 quenched the two films, and PET-MAD relaxed them, and then, with every mass set to 25 u, melted the middle of the stack at 5000 K, held it at 3200 K for 4.5 ps, cooled it to 1400 K in 9 ps and then to 100 K, and relaxed it. r²SCAN at 500 eV (PAW, Γ point, dipole correction) then relaxed it for up to 12 steps, towards 0.12 eV/Å. Atoms tagged 0 stayed where the potentials put them, and those tagged 2 moved as one body. The undoped stacks' and crystalline oxides' values were calculated beforehand in the DFT code, with the same PAW files. A threshold shift is the vacuum step of a blank, which is the same stack with a layer of HfO₂, less this stack's. In trials with P alone, at eight cations a cell, no chain of bonds joined the silica to the hafnia in 3 of 16 cells. The shift of such a cell is that of two separate faces with the oxide between them, and not of a bonded gate stack. The blank's layer has as many cations as this one. What HSE06 adds to the blank is taken from a blank with eight. No cell was tested for whether bonds still join the silica to the hafnia.", "check_against_measurements": "At this dose the method failed its check. With La, Al and Y, mean shifts from the blank were 0.165 V off, where predicting no shift gives 0.166, though the three came out in the measured order. From the stack with no layer, which wasn't the check's zero, they were 0.05 V off. The measured values were interpolated or scaled from other doses, and the other elements and quantities are unchecked at this one. No measured shift was compared for Be. No measured shift was compared for P.", "limits": "There is no silicon channel, gate metal or fixed charge, and the layer was put at the interface by hand. The potentials have no explicit long-range electrostatics. PET-MAD's energies favour large dipoles more than r²SCAN's do, so it probably exaggerates differences between layers. The slab's free faces can set its gap. The melt's height is fixed by an assumed volume for each oxide, which the added thickness mostly repeats.", "note": "This is one small glass. Its step scatters from glass to glass by 0.6 to 1.2 V, depending on the layer, so only the mean of many is a prediction. A state's shares are as the DFT code divides it among the atoms, and another division would give other shares.", "zero_of_the_shifts": "The blank only adds HfO₂ to HfO₂, which should shift nothing, yet its vacuum step lies 0.21 ± 0.05 V from that of the stack with no layer, for an unknown cause. So the zero of these shifts is unsure by about that much, and those from the blank were mostly more negative than the measured ones. This layer's mean shift is negative from the blank and positive from the stack with no layer, so the calculation doesn't show which way it moves a threshold.", "threshold_shift_of_all_cells_V": {"mean": -0.17, "standard_error": 0.089, "cells": 127, "mean_from_the_stack_with_no_layer": 0.041}, "r2SCAN": {"vacuum_step_hafnia_less_silica_eV": -1.046, "slab_gap_eV": 4.258, "highest_filled_state_shares": {"O": 0.93, "Si": 0.0, "Hf": 0.04, "Be": 0.02, "P": 0.0}, "lowest_empty_state_shares": {"O": 0.38, "Si": 0.0, "Hf": 0.62, "Be": 0.0, "P": 0.0}, "threshold_shift_V": -0.329, "largest_force_left_eV_per_angstrom": 0.095, "dopants": {"Be": {"effective_coordination_number": 3.79, "oxygen_bond_angstrom": 1.644, "share_of_its_oxygens_on_Si": 0.0, "share_of_its_oxygens_on_Hf": 1.0}, "P": {"effective_coordination_number": 3.96, "oxygen_bond_angstrom": 1.54, "share_of_its_oxygens_on_Si": 0.12, "share_of_its_oxygens_on_Hf": 0.88}}, "Si_O_Si_bridges": 46, "oxygens_on_one_Si": 4, "O_O_bonds": 0}, "structure_from_the_learned_potentials": {"cell_angstrom": [10.5, 10.5, 28.0], "elements": "O O O O Si O Si O O O O O Si O O Si Si Si O Si Si O O O Si O Si O O Si O O O Si O O O O O Si Si O O Si O O O O O Si Si O O O O O O Si Si O Si O O O Si Si O O Si O O Si O Hf Hf O O O O O O O O O O O O Hf O O Hf Hf O O O Hf Hf O O Hf O Hf Hf O Hf Hf Hf Hf O O Hf O Hf O O O O O O O O O O Hf O O O O Hf Hf Hf Hf O O O O Hf O Hf O O Hf O O O Be O P O O O O Be O P", "tags": "01001111001000010100011011110001001000001110110010001011111100011010110121211222221112211222122211121112112111222212111121112122211212222221211111111111111", "positions_angstrom": [[7.958, 3.794, 7.76], [6.23, 8.507, 10.118], [5.118, 6.359, 5.46], [9.864, 5.05, 6.209], [2.837, 9.853, 9.598], [0.728, 2.907, 9.863], [3.416, 4.322, 11.065], [6.42, 10.064, 12.181], [9.252, 0.925, 7.911], [0.346, 1.408, 5.778], [4.733, 3.535, 11.527], [6.62, 9.999, 7.774], [1.799, 3.466, 8.722], [5.679, 4.941, 7.549], [5.818, 0.955, 5.601], [1.22, 8.41, 11.665], [1.825, 1.175, 6.456], [6.071, 8.534, 11.746], [1.164, 7.209, 6.667], [4.845, 2.131, 6.152], [5.746, 4.946, 5.916], [6.58, 3.517, 9.79], [6.88, 2.19, 12.036], [1.703, 10.051, 6.462], [0.945, 1.438, 10.489], [4.582, 8.162, 12.194], [7.948, 6.164, 12.072], [6.994, 4.877, 11.937], [5.318, 7.782, 7.79], [0.31, 5.913, 7.241], [3.46, 8.271, 6.115], [2.246, 3.861, 12.05], [8.858, 8.914, 8.94], [5.643, 9.071, 8.723], [2.475, 9.193, 11.014], [2.117, 8.838, 8.54], [7.311, 4.863, 5.451], [4.976, 3.59, 5.4], [1.847, 2.175, 7.744], [2.095, 8.552, 6.942], [9.494, 7.483, 9.58], [0.274, 9.376, 12.575], [7.835, 0.556, 10.174], [9.296, 1.217, 6.282], [8.938, 5.744, 13.344], [3.135, 3.908, 9.504], [4.357, 10.012, 9.041], [9.771, 6.56, 8.266], [8.617, 6.568, 10.631], [6.4, 3.652, 8.233], [5.002, 7.804, 6.19], [8.697, 2.614, 5.706], [0.31, 7.802, 10.472], [8.28, 0.032, 5.732], [10.364, 0.288, 10.105], [8.72, 0.644, 12.775], [3.69, 5.92, 11.169], [9.031, 0.013, 9.214], [7.448, 0.718, 11.726], [1.986, 7.328, 12.577], [6.719, 10.214, 6.137], [3.318, 1.574, 5.878], [5.481, 2.404, 7.662], [0.013, 0.755, 14.525], [10.34, 0.374, 12.987], [8.514, 4.124, 6.264], [2.353, 0.878, 9.901], [6.064, 8.851, 5.512], [6.303, 3.546, 11.359], [7.109, 7.5, 12.452], [1.253, 4.799, 7.973], [3.566, 6.915, 12.463], [6.32, 2.451, 20.777], [9.146, 9.462, 18.456], [7.785, 2.449, 22.169], [1.86, 8.783, 15.463], [10.138, 4.128, 18.774], [1.067, 5.951, 20.78], [1.068, 9.456, 20.776], [1.07, 2.454, 20.786], [9.043, 9.464, 20.579], [3.831, 7.705, 22.535], [10.147, 0.639, 18.998], [2.791, 1.267, 14.582], [4.02, 6.229, 13.827], [6.637, 4.197, 22.599], [3.794, 9.466, 20.58], [1.581, 0.226, 15.764], [2.193, 4.196, 15.53], [3.83, 4.203, 22.546], [5.207, 7.7, 21.07], [7.79, 5.948, 22.168], [6.543, 7.72, 16.164], [1.392, 7.704, 22.588], [9.046, 2.452, 20.587], [5.201, 0.702, 21.068], [6.032, 6.209, 17.509], [2.426, 10.126, 17.6], [10.141, 7.726, 18.741], [10.451, 0.704, 21.071], [4.874, 0.764, 18.957], [4.101, 9.406, 18.451], [1.341, 8.25, 17.271], [6.643, 7.699, 22.594], [2.917, 5.82, 18.593], [2.013, 3.062, 13.839], [7.79, 9.453, 22.165], [4.228, 2.667, 18.487], [10.331, 9.603, 16.899], [3.918, 6.104, 16.979], [2.54, 5.951, 22.165], [6.317, 9.451, 20.78], [2.538, 2.453, 22.174], [9.077, 4.203, 22.542], [5.132, 4.385, 18.883], [1.386, 0.701, 22.598], [3.83, 2.543, 16.588], [5.22, 7.68, 18.887], [7.317, 9.486, 17.765], [7.879, 6.179, 18.085], [9.077, 0.701, 22.544], [2.639, 7.866, 18.757], [5.869, 1.774, 15.102], [9.716, 5.762, 17.767], [6.634, 0.702, 22.594], [1.068, 2.097, 16.803], [3.828, 0.704, 22.542], [1.389, 4.205, 22.6], [10.455, 7.704, 21.067], [10.001, 2.295, 17.963], [7.697, 1.571, 15.038], [10.454, 4.201, 21.074], [9.488, 5.194, 15.777], [9.044, 5.954, 20.583], [9.082, 7.705, 22.536], [3.797, 5.949, 20.583], [2.538, 9.456, 22.164], [3.794, 2.456, 20.588], [5.202, 4.198, 21.074], [5.113, 9.677, 16.658], [6.318, 5.947, 20.783], [4.179, 4.922, 15.238], [5.977, 4.91, 16.037], [7.326, 10.006, 15.347], [4.05, 3.319, 14.067], [4.326, 2.073, 15.071], [0.793, 1.454, 12.142], [6.557, 9.226, 16.41], [0.122, 3.96, 13.855], [8.262, 3.477, 14.371], [1.209, 6.2, 17.424], [2.505, 3.799, 18.34], [2.257, 3.232, 16.78], [8.49, 1.926, 16.826], [9.333, 4.567, 14.36]]}, "structure_after_r2SCAN": {"cell_angstrom": [10.5, 10.5, 28.0], "elements": "O O O O Si O Si O O O O O Si O O Si Si Si O Si Si O O O Si O Si O O Si O O O Si O O O O O Si Si O O Si O O O O O Si Si O O O O O O Si Si O Si O O O Si Si O O Si O O Si O Hf Hf O O O O O O O O O O O O Hf O O Hf Hf O O O Hf Hf O O Hf O Hf Hf O Hf Hf Hf Hf O O Hf O Hf O O O O O O O O O O Hf O O O O Hf Hf Hf Hf O O O O Hf O Hf O O Hf O O O Be O P O O O O Be O P", "tags": "01001111001000010100011011110001001000001110110010001011111100011010110121211222221112211222122211121112112111222212111121112122211212222221211111111111111", "positions_angstrom": [[7.958, 3.794, 7.76], [6.246, 8.519, 10.109], [5.118, 6.359, 5.46], [9.864, 5.05, 6.209], [2.836, 9.857, 9.596], [0.725, 2.907, 9.848], [3.427, 4.37, 11.015], [6.409, 10.094, 12.16], [9.252, 0.925, 7.911], [0.346, 1.408, 5.778], [4.728, 3.56, 11.476], [6.62, 9.999, 7.774], [1.799, 3.466, 8.722], [5.679, 4.941, 7.549], [5.818, 0.955, 5.601], [1.21, 8.417, 11.662], [1.825, 1.175, 6.456], [6.066, 8.563, 11.734], [1.164, 7.209, 6.667], [4.845, 2.131, 6.152], [5.746, 4.946, 5.916], [6.604, 3.516, 9.784], [6.878, 2.214, 12.024], [1.703, 10.051, 6.462], [0.947, 1.435, 10.466], [4.567, 8.206, 12.155], [7.927, 6.193, 12.057], [6.969, 4.909, 11.922], [5.318, 7.782, 7.79], [0.31, 5.913, 7.241], [3.46, 8.271, 6.115], [2.238, 3.943, 11.986], [8.858, 8.914, 8.94], [5.643, 9.071, 8.723], [2.454, 9.216, 11.011], [2.117, 8.838, 8.54], [7.311, 4.863, 5.451], [4.976, 3.59, 5.4], [1.847, 2.175, 7.744], [2.095, 8.552, 6.942], [9.486, 7.484, 9.577], [0.267, 9.387, 12.573], [7.83, 0.57, 10.154], [9.296, 1.217, 6.282], [8.939, 5.781, 13.305], [3.148, 3.916, 9.468], [4.357, 10.012, 9.041], [9.771, 6.56, 8.266], [8.593, 6.582, 10.615], [6.4, 3.652, 8.233], [5.002, 7.804, 6.19], [8.697, 2.614, 5.706], [0.297, 7.809, 10.472], [8.28, 0.032, 5.732], [10.37, 0.283, 10.085], [8.726, 0.668, 12.723], [3.716, 5.968, 11.096], [9.028, 0.012, 9.21], [7.436, 0.743, 11.703], [1.988, 7.318, 12.543], [6.719, 10.214, 6.137], [3.318, 1.574, 5.878], [5.481, 2.404, 7.662], [-0.005, 0.816, 14.488], [10.338, 0.395, 12.961], [8.514, 4.124, 6.264], [2.36, 0.888, 9.882], [6.064, 8.851, 5.512], [6.299, 3.569, 11.347], [7.099, 7.53, 12.441], [1.253, 4.799, 7.973], [3.576, 6.938, 12.411], [6.505, 2.529, 20.609], [9.248, 9.533, 18.31], [7.97, 2.526, 22.002], [1.939, 8.896, 15.323], [10.27, 4.224, 18.657], [1.252, 6.029, 20.612], [1.252, 9.534, 20.609], [1.254, 2.532, 20.619], [9.228, 9.542, 20.412], [4.016, 7.783, 22.368], [10.276, 0.7, 18.846], [2.794, 1.324, 14.468], [4.057, 6.236, 13.751], [6.822, 4.275, 22.431], [3.979, 9.543, 20.413], [1.611, 0.321, 15.695], [2.241, 4.26, 15.455], [4.014, 4.281, 22.379], [5.392, 7.777, 20.903], [7.974, 6.026, 22.001], [6.658, 7.726, 16.007], [1.577, 7.782, 22.421], [9.23, 2.53, 20.42], [5.386, 0.779, 20.901], [6.148, 6.224, 17.383], [2.534, 10.202, 17.47], [10.268, 7.818, 18.604], [10.636, 0.782, 20.904], [5.027, 0.833, 18.786], [4.227, 9.475, 18.293], [1.451, 8.323, 17.122], [6.827, 7.777, 22.427], [2.994, 5.913, 18.479], [2.038, 3.134, 13.774], [7.974, 9.531, 21.998], [4.386, 2.739, 18.33], [10.432, 9.674, 16.767], [4.024, 6.15, 16.878], [2.724, 6.029, 21.998], [6.501, 9.528, 20.613], [2.723, 2.53, 22.006], [9.262, 4.281, 22.375], [5.348, 4.424, 18.72], [1.57, 0.779, 22.43], [3.871, 2.599, 16.462], [5.346, 7.75, 18.729], [7.425, 9.496, 17.61], [7.983, 6.272, 17.995], [9.261, 0.779, 22.376], [2.759, 7.95, 18.614], [5.891, 1.776, 15.011], [9.815, 5.852, 17.678], [6.819, 0.779, 22.427], [1.089, 2.198, 16.748], [4.012, 0.782, 22.375], [1.574, 4.283, 22.433], [10.639, 7.782, 20.899], [10.005, 2.38, 17.9], [7.722, 1.604, 14.969], [10.638, 4.279, 20.907], [9.52, 5.22, 15.717], [9.229, 6.032, 20.415], [9.266, 7.783, 22.368], [3.982, 6.027, 20.415], [2.723, 9.534, 21.996], [3.979, 2.534, 20.421], [5.386, 4.276, 20.906], [5.219, 9.677, 16.493], [6.503, 6.025, 20.616], [4.245, 4.931, 15.164], [6.064, 4.92, 15.923], [7.43, 10.026, 15.202], [4.083, 3.352, 13.965], [4.346, 2.096, 14.948], [0.795, 1.462, 12.111], [6.667, 9.228, 16.257], [0.134, 4.003, 13.783], [8.288, 3.507, 14.31], [1.307, 6.277, 17.309], [2.655, 3.879, 18.244], [2.314, 3.294, 16.714], [8.487, 1.966, 16.778], [9.349, 4.602, 14.304]]}, "run_times": ["melt and quench of 2 cells with the learned potential PET-MAD, 64 runs (155 atoms): 3,953 to 5,178 s each on 4 vCPUs (AMD EPYC).", "r²SCAN relaxation, 128 runs (155 atoms): 99 to 904 s each on 16 vCPUs (AMD EPYC, Intel Xeon).", "HSE06 single point, 3 runs (155 atoms): 358 to 512 s each on 16 vCPUs (AMD EPYC)."]}